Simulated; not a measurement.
{"formula": "Ag2AuSnSe4", "space_group": "I-42m", "property": "plasma frequency and Fermi velocity", "method": {"name": "r²SCAN+rVV10", "program": "The DFT code and BoltzTraP2 26.3.1", "known_error": "In our tests on 28 metals, its plasma frequencies missed the measured ones by 13% in the median and were mostly too high, most of all in the magnets Fe and FeSn, at 1.7 and 2.6 times the measured."}, "notes": ["BoltzTraP2 interpolated the bands from 100 irreducible k-points. The sums over the Fermi surface are at 300 K, without spin–orbit coupling. The plasma frequency is Drude's, unscreened. All electrons are taken to have one mean free path λ, which isn't calculated. Correlations that make electrons heavier are left out."], "structure": {"cell": {"a": 5.939, "c": 12.025}, "sites": [["Ag", "4d", 0, 0.5, 0.25], ["Au", "2a", 0, 0, 0], ["Sn", "2b", 0, 0, 0.5], ["Se", "8i", 0.2498, 0.2498, 0.1232]], "relaxed_in": "r²SCAN+rVV10", "starting_structure": "a calculated one from the Alexandria database"}, "values": {"plasma_frequency_eV": 2.59, "rms_fermi_velocity_1e5_m_per_s": 3.39, "resistivity_times_mean_free_path_1e-16_ohm_m2": 27.0, "lowest_plasma_frequency_eV": 2.54, "highest_plasma_frequency_eV": 2.61, "resistivity_times_mean_free_path_along_best_axis_1e-16_ohm_m2": 25.8, "resistivity_times_mean_free_path_along_worst_axis_1e-16_ohm_m2": 29.7}, "ground_state": {"method": "r²SCAN+rVV10", "program": "dft", "energy_above_hull_meV_per_atom": 104, "magnetic_order": "none"}, "notes_on_the_results": {"notes": ["The plasma frequency is 2.61 eV in the ab plane and 2.54 along c, with a root mean square of 2.59. On their own k-mesh, these sums have 0.59 states per eV and atom at the Fermi level.", "The resistivity times λ is 25.8 × 10⁻¹⁶ Ω m² in the ab plane and 29.7 along c, with a harmonic mean of 27.0."]}, "run_times": {"this_property": ["r²SCAN+rVV10 single point with band energies (8 atoms, 200 k-points, bands at 46 k-points): 24 s on 4 vCPUs (AMD EPYC).", "r²SCAN+rVV10 single point with band energies, 2 runs (8 atoms, 200 k-points): 11 s (bands at 100 k-points) and 30 s (bands at 320 k-points) on 16 vCPUs (AMD EPYC).", "BoltzTraP2, band interpolation and Boltzmann transport, 2 runs (8 atoms): 3 s (4 bands, 46 irreducible k-points) and 4 s (5 bands, 100 irreducible k-points) on 4 vCPUs (AMD EPYC).", "Together these used 13 vCPU-minutes."]}}